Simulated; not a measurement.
{"formula": "Ba2Zn3As2O2", "space_group": "I4/mmm", "property": "spin–orbit splittings at the band edges", "method": {"name": "r²SCAN with spin–orbit coupling", "program": "dft", "known_error": "In our tests on 11 semiconductors with no atom heavier than tellurium, r²SCAN's split-off energies were typically 5% under the measured ones (in Carrier and Wei, arXiv:cond-mat/0403409), while its gaps are usually too narrow, and its spin splittings have had only one test against measurement (Sakano et al., arXiv:1205.3005)."}, "notes": ["The bands, and so the gap, were made self-consistent with spin–orbit coupling, with no atom moved.", "The crystal has an inversion, which with time reversal keeps every level twofold, so no band's spins are split.", "Coordinates of k are in the reciprocal axes of the conventional cell.", "The remaining notes are on the crystal's structure and ground state.", "The gap of an oxide of Zn, Cd, In or tetravalent Sn in r²SCAN is often half the real one."], "structure": {"cell": {"a": 4.168, "c": 19.915}, "sites": [["Ba", "4e", 0, 0, 0.4113], ["Zn", "2a", 0, 0, 0], ["Zn", "4d", 0, 0.5, 0.25], ["As", "4e", 0, 0, 0.1753], ["O", "4c", 0, 0.5, 0]], "relaxed_in": "r²SCAN", "starting_structure": "a calculated one from the Materials Project"}, "values": {"r²SCAN_gap_without_the_coupling_eV": 0.65, "r²SCAN_gap_with_the_coupling_eV": 0.55, "valence_top_at": "Γ", "conduction_bottom_at": "zone-boundary point k = (0, 0, 1)", "valence_spin_splitting_meV": 0, "valence_spin_splitting_coefficient_α_eV_Å": 0, "conduction_spin_splitting_meV": 0, "conduction_spin_splitting_coefficient_α_eV_Å": 0}, "ground_state": {"method": "r²SCAN", "program": "dft", "energy_above_hull_meV_per_atom": 6, "magnetic_order": "none"}, "notes_on_the_results": {"notes": ["Without the coupling, neither edge is a threefold level that lies clear of the other bands, so no split-off energy is given."]}, "run_times": {"this_property": ["r²SCAN+SOC single point with band energies (9 atoms, 100 k-points, with a search for the band edges): 40 s on 16 vCPUs (AMD EPYC)."]}}